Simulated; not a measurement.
{"formula": "Ta4Nb", "space_group": "I4/m", "property": "electron–phonon coupling and superconductivity", "method": {"name": "Harmonic phonons and their coupling to the electrons by linear response in r²SCAN, without spin–orbit coupling, and then the isotropic Eliashberg equations, with an assumed μ* of 0.13, the conventional value (arXiv:cond-mat/9604124), which we take at the phonons' root mean square energy", "program": "dft", "known_error": "In our tests on 39 superconductors it gave 0.3 to 5.5 times the measured transition temperature, and typically 1.3 times, on 20 its λ was typically 1.5 times the value inferred from experiment, and a few metals that hardly superconduct, or don't, got transitions of up to 12 K."}, "notes": ["The mesh of phonons stands for a supercell 14 Å wide. The electrons' smearing of 0.4 eV, with which the phonons were calculated, can hide a weak charge-density wave. For the sums over the Fermi surface, the phonons and their coupling were interpolated onto a much denser mesh.", "Spin–orbit coupling is left out, which may matter with Ta.", "Our own script gets the gap at 0 K, which is Δ and not 2Δ, from the isotropic transition by Mitrović's fit, the coherence length from that gap, and the penetration depth from λ and the plasma energy, as means over directions for a crystal without defects."], "values": {"electron_phonon_coupling_lambda": 1.1, "lambda_by_the_element_that_moves": {"Ta": 0.92, "Nb": 0.18}, "three_lowest_branches_share_of_lambda_percent": 31, "most_strongly_coupled_share_of_the_zone_that_gives_half_of_lambda_percent": 47, "superconducting_temperature_K": 10, "superconducting_temperature_at_other_mu_star_K": {"0.10": 12, "0.16": 8.5}, "superconducting_temperature_anisotropic_K": 10, "superconducting_temperature_by_mcmillans_formula_K": 10, "superconducting_temperature_by_allen_and_dynes_formula_K": 11, "superconducting_gap_meV": 1.7, "gap_spread_percent": 24, "london_penetration_depth_nm": 37, "coherence_length_nm": 33, "sommerfeld_coefficient_with_phonon_enhancement_mJ_per_K2_per_mol_of_formula_units": 31, "states_of_both_spins_at_fermi_level_per_eV_per_atom": 1.27, "plasma_energy_eV": 7.8, "root_mean_square_fermi_speed_1e6_m_per_s": 0.58, "coupling_weighted_logarithmic_mean_phonon_energy_meV": 13, "coupling_weighted_root_mean_square_phonon_energy_meV": 14, "lambda_times_mean_square_phonon_energy_meV2": 230, "phonon_energy_below_which_half_of_lambda_lies_meV": 13, "highest_phonon_energy_meV": 25}, "measured": ["Measured on Nb0.2Ta0.8 (alloy, Im-3m): superconducting temperature 4.65 K."], "structure": {"cell": {"a": 7.381, "c": 3.311}, "sites": [["Ta", "8h", 0.2027, 0.4036, 0], ["Nb", "2a", 0, 0, 0]], "relaxed_in": "r²SCAN", "starting_structure": "a guess, made by putting other elements into another crystal's structure, and relaxing or resizing it with learned potentials"}, "ground_state": {"method": "r²SCAN", "program": "dft", "energy_above_hull_meV_per_atom": 8, "magnetic_order": "none"}, "notes_on_the_results": {"notes": ["The anisotropic transition temperature is from equations that let the gap vary over the Fermi surface, and follow the density of states away from the Fermi level. At a quarter of that temperature, the middle 90% of the states at the Fermi level have gaps of 1.51 to 1.93 meV, a spread of 24% of their mean.", "With an eighth of the points on the mesh for the Fermi surface, λ comes out within 1%, and the transition within 0.1 K. The full mesh's density of states is within 3% of the converged one. The phonons' own mesh wasn't refined."]}, "run_times": {"this_property": ["r²SCAN single point, 2 runs (5 atoms): 8 s (160 k-points) and 18 s (1,029 k-points) on 4 vCPUs (Intel Xeon).", "r²SCAN relaxation (5 atoms, 375 k-points, 5 steps): 14 s on 4 vCPUs (Intel Xeon).", "r²SCAN DFPT electron–phonon coupling with its ground state, Boltzmann resistivity and Eliashberg equations (5 atoms, 192 k-points, 24-point q-mesh, 5,184-point fine k- and q-mesh): 9.0 min on 60 vCPUs (Intel Xeon).", "Together these used 9.0 vCPU-hours."]}}